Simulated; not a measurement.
{"title": "HCl adding across the Zr–O back bond of (*O)₃ZrF, on α-cristobalite SiO₂(101) with 4.9 single silanols per nm²", "sort": "addition across a back bond", "process": "chemical etching, by neutral molecules or atoms in a vacuum, with no ions, light or solvent", "equation": "(*O)₃ZrF + HCl(g) → (*O)₂ZrClF···*OH", "notation": "A star marks an atom that is bound to the rest of the solid, a dot a dangling bond, and (g) one molecule or atom in the gas.", "surface": "α-cristobalite SiO₂(101) with 4.9 single silanols per nm². Zr took the place of the reacting Si atom. On the reacting Zr atom, F took the place of OH.", "molecules": ["HCl, hydrogen chloride"], "series": [{"series": "A molecule breaks one of a surface atom's bonds (the proton's relay: none; the surface: α-cristobalite SiO₂(101) with 4.9 single silanols per nm²; the site: 1; the bond: to *O (a back bond); the atom's end groups: F; the atom's bonds to the solid: 3; the reacting element: Zr)", "what_changes": "the etchant", "here": "HCl"}, {"series": "A molecule breaks one of a surface atom's bonds (the etchant: HCl; the proton's relay: none; the surface: α-cristobalite SiO₂(101) with 4.9 single silanols per nm²; the site: 1; the bond: to *O (a back bond); the atom's end groups: F; the atom's bonds to the solid: 3)", "what_changes": "the reacting element", "here": "Zr"}, {"series": "A molecule breaks one of a surface atom's bonds (the etchant: HCl; the proton's relay: none; the surface: α-cristobalite SiO₂(101) with 4.9 single silanols per nm²; the site: 1; the atom's end groups at first: F; the reacting element: Zr; the kind of bond: one to the solid; the earlier steps' gas: HF)", "what_changes": "the number of earlier steps on that atom", "here": "0, (*O)₃ZrF, bond to *O (a back bond)"}], "method": {"slab": "The slab was cut from the bulk crystal, with two sheets of tetrahedra. Its lowest layers are held at the bulk's places, and their cut bonds are capped with H. Its top was annealed with the learned potential PET-MAD-S 1.6, and r²SCAN+rVV10 then chose among several forms. For this record DFT relaxed all but the 40 held atoms of the slab's 111 (ZrSi₃₁H₁₅O₆₃F), in a periodic cell of 12.86 by 12.86 Å at 99° (1.63 nm²) that is 22.5 Å high. The cell's sides and the held atoms' places were set beforehand, with our DFT code, another plane-wave PAW code.", "dft": "Plane-wave PAW DFT in VASP 6.6.1, with a cutoff of 500 eV, the Γ point alone, Gaussian smearing of 0.01 eV and a dipole correction. Each gas is one molecule in a box, at the same cutoff. The PAW datasets are VASP's Cl_h, F_GW_new, H_GW, O_GW_new, Si and Zr_sv_GW, whose projectors are applied in real space on slabs. Structures were converged on r²SCAN+rVV10's own forces, to 0.03 eV/Å unless a doubt says otherwise, by our optimiser, in which a learned potential only chooses the next point. A few later relaxations took BFGS steps instead. Each energy is then a single point from a fresh start, with its total moment held at a whole number. Where a closed shell on a slab had orbitals that polarise easily, or a narrow gap, a start with opposed moments was tried too, and a triplet if that won, if the gap was narrow or, in r²SCAN+rVV10, if one atom had filled and empty levels close together. A molecule with a small gap was tried at other total moments. Other methods began from r²SCAN+rVV10's moments, and on a slab kept an open shell's total. The lowest state is given, and that search can miss a lower one. The values in HSE06-D3(BJ), rev-vdW-DF2 and RPBE are such single points on r²SCAN+rVV10's structures, and not those methods' own minima or saddles. RPBE has no dispersion term, so can put a state that dispersion binds, as it does a large adsorbed molecule, far too high. Short launches in RPBE start each run, seed its spins, and print the charges of r²SCAN+rVV10's orbitals, which they then hold still. Their energies and forces, of which VASP can warn, aren't used. HSE06's exact exchange is on VASP's coarser grid (PRECFOCK = Fast), which by an estimate puts about 1% of such cases off by 0.02 to 0.05 eV, or over 10% of a small value.", "search": "Paths were searched with the potential PET-MAD (PET-MAD-S 1.6, learned from r²SCAN without spin), with D3(BJ) added. From 3 choices of reacting atoms it relaxed 169 poses with the bonds half made, tried to climb from 19 of them to saddles, and drove the bonds from 16 other starts, and found 32 paths, repeats included. 5 of the lowest paths were then tried in DFT. The record gives one that runs downhill from the gas if there is one, and otherwise the lowest, preferring those without side reactions. Each saddle has a negative curvature in DFT, and was followed down on both sides. A lower path, or another reaction altogether, may exist. Any barrier between the gas and the path's start wasn't searched for in DFT. Beside those counts, a second search from 30 new starts, with another learned potential, offered DFT two further paths. The path that is given came from it. The lowest product was also sought by a second search, from new starts. Adsorbed forms were then sought again, by 114 relaxations on PET-MAD, this time also keeping those in which a proton passes to a base. DFT relaxed none of the new forms.", "clusters": "A value “on a cluster” is the slab's in HSE06-D3(BJ), plus the named method's less HSE06-D3(BJ)'s on H6ClFO3SiZr, which is cut from each structure around the reacting atoms, with H on its 5 cut bonds. A gas is its own cluster. Those runs are PySCF's, all-electron and scalar-relativistic (X2C), with density fitting and no counterpoise correction. The functionals are in x2c-TZVPPall with added diffuse functions, and the VV10 and rVV10 terms are evaluated on densities that were converged without them. CCSD(T) is on restricted Hartree–Fock orbitals in x2c-TZVPPall, with a frozen core, and without the empty natural orbitals that MP2 and HSE06 hardly fill. MP2 adds those orbitals and the step to x2c-QZVPPall with diffuse functions, without extrapolating. Whatever the cluster leaves out, such as most of a molecule's binding by dispersion, stays the hybrid's. As a test of the cut, the change from r²SCAN+rVV10 to HSE06-D3(BJ) in the barrier differs by 0.00 eV between cluster and slab, or 1% of that value. In six steps of deposition, ωB97M-V's values on a cluster lay a mean 0.07 eV (6%) from its values on the whole slab in our DFT code, mostly binding more, and 0.19 eV (25%) for one adsorption.", "zero_point_terms": "They are harmonic, from the vibrations of 8 atoms at and around the reacting bonds, with all the others held. DFT's are from central differences of 0.03 Å, which soften the turning of an X–H, so that a free H₂'s or HF's reads up to about 200i cm⁻¹. "}, "known_errors": ["Where 17 saddles from the same search were set against experiments, mostly for small molecules on silicon and metals, r²SCAN+rVV10's energy from the gas was off by 0.38 eV on average (70% of their mean size), and too low in 16. Against seven measured activation energies of eliminations from silanes, halodisilanes and germanes in the gas, r²SCAN+rVV10 with zero-point terms was off by 0.18 eV on average (8%), and missed our mark on the changes between like reactions (0.28 eV off, or about 100% of their mean size). On those molecules ωB97M-V (7%) and CCSD(T) (5%) met our marks. The highest step of one atom's removal didn't predict the measured activation energies of eight whole etches of Si and SiO₂, and missed our mark. Three of those, all by halogens or their atoms, had a stage for which no path to a stable product was found, and the other five were off by 0.8 eV on average (about 80%). These checks, and any counts of repeated searches, are from calculations in our DFT code, another code. The quickest 26 of 28 steps that were searched afresh in both codes had the same sort of outcome, though in one a search found only a part of the path. Their r²SCAN+rVV10 barriers and other energies differed by a mean 0.018 eV (under 2%), and by at most 0.05 eV but for two reaction energies (0.13 and 0.28 eV), whose searches probably found different products. The other 2 weren't compared.", "In a random 44 steps with a whole barrier, a harder search from another seed moved that by a mean 0.04 eV (3%), and lowered no highest saddle by over 0.05 eV, but in two it found only a barrier 0.3 or 0.5 eV (5 or 48%) higher. Of eight with a partial or stray path, it lowered one by 1.05 eV (75% of those barriers' mean). Of 11 with no barrier, it gave a saddle in one. ", "Energies are electronic ones, extrapolated to no smearing, with no zero-point, thermal or entropy terms and no spin–orbit coupling. They hold for this slab and coverage, and the slab's size wasn't varied for this case.", "A lower adsorbed form may still lie nearby. "], "reacting_bonds": {"mechanism_searched": "The reacting Zr atom gains Cl, and its O gains H. The learned potential found no product in which those two stay apart, so they may keep a dative bond (···).", "site_and_mechanism": "directly", "bonds_to_form": ["Zr81–Cl112", "O85–H113"], "bonds_to_break": ["Cl112–H113"], "bonds_free_to_break_or_stay": ["Zr81–O85"]}, "outcome": "One saddle was found on the path.", "values": [{"quantity": "barrier", "definition": "The energy of the saddle less that of the adsorbed complex. The path itself starts 0.14 eV above the latter, and no barrier between those two was calculated.", "eV": {"r²SCAN+rVV10": 0.22, "CCSD(T) on a cluster": 0.36, "HSE06-D3(BJ)": 0.27, "rev-vdW-DF2": 0.23, "RPBE": 0.27, "ωB97M-V on a cluster": 0.36}, "agreement": "The slab's 3 methods with dispersion span 0.05 eV, or 23% of r²SCAN+rVV10's value.", "zero_point_term_to_add_eV": {"r²SCAN+rVV10": -0.04}}, {"quantity": "saddle's energy from the gas", "definition": "The energy of the saddle less that of the reactants apart. It's negative where the saddle lies below the gas's level.", "eV": {"r²SCAN+rVV10": -0.28, "CCSD(T) on a cluster": -0.12, "HSE06-D3(BJ)": -0.18, "rev-vdW-DF2": -0.2, "RPBE": 0.28, "ωB97M-V on a cluster": -0.12}, "agreement": "The slab's 3 methods with dispersion agree on the sign, and span 0.10 eV, or 36% of r²SCAN+rVV10's value. RPBE, without dispersion, has the opposite sign to r²SCAN+rVV10.", "zero_point_term_to_add_eV": {"r²SCAN+rVV10": 0.02}}, {"quantity": "reverse barrier", "definition": "The energy of the saddle less that of the path's end.", "eV": {"r²SCAN+rVV10": 0.47, "CCSD(T) on a cluster": 0.54, "HSE06-D3(BJ)": 0.5, "rev-vdW-DF2": 0.38, "RPBE": 0.41, "ωB97M-V on a cluster": 0.55}, "agreement": "The slab's 3 methods with dispersion span 0.12 eV, or 26% of r²SCAN+rVV10's value.", "zero_point_term_to_add_eV": {"r²SCAN+rVV10": -0.13}}, {"quantity": "adsorption energy", "definition": "The energy of the adsorbed complex less that of the reactants apart. It's negative where the gas binds, before it reacts. Only places near the reacting sites were searched.", "eV": {"r²SCAN+rVV10": -0.5, "CCSD(T) on a cluster": -0.48, "HSE06-D3(BJ)": -0.44, "rev-vdW-DF2": -0.42, "RPBE": 0.02, "ωB97M-V on a cluster": -0.49}, "agreement": "The slab's 3 methods with dispersion agree on the sign, and span 0.08 eV, or 16% of r²SCAN+rVV10's value.", "zero_point_term_to_add_eV": {"r²SCAN+rVV10": 0.05}}, {"quantity": "reaction energy", "definition": "The energy of the path's end less that of the reactants apart. It's negative where the step releases energy. The product is the minimum in which this path ends, and may not be the lowest.", "eV": {"r²SCAN+rVV10": -0.75, "CCSD(T) on a cluster": -0.65, "HSE06-D3(BJ)": -0.68, "rev-vdW-DF2": -0.58, "RPBE": -0.13, "ωB97M-V on a cluster": -0.68}, "agreement": "The slab's 3 methods with dispersion agree on the sign, and span 0.17 eV, or 23% of r²SCAN+rVV10's value. RPBE, without dispersion, has the same sign as r²SCAN+rVV10.", "zero_point_term_to_add_eV": {"r²SCAN+rVV10": 0.14}}, {"quantity": "reaction energy to the lowest product found", "definition": "The same equation's energy, to the lowest product found, which was built from another form of it by exchanging the places of unlike groups on one or two atoms, and relaxed by DFT. No path to that product was calculated. This case's series take this value. Its route or site: directly. In it O57 is bonded to H113, Si53 and Zr81; Zr81 is bonded to O78, O85, F111, O57 and Cl112; Cl112 is bonded to Zr81; H113 is bonded to O57.", "eV": {"r²SCAN+rVV10": -1.24, "HSE06-D3(BJ)": -1.17, "rev-vdW-DF2": -1.08, "RPBE": -0.68}, "agreement": "The slab's 3 methods with dispersion agree on the sign, and span 0.16 eV, or 13% of r²SCAN+rVV10's value. RPBE, without dispersion, has the same sign as r²SCAN+rVV10."}], "rate_constants": {"about": "log₁₀ of rates in s⁻¹ over one saddle at one site, by harmonic transition-state theory. Each takes its method's energies, and r²SCAN+rVV10's quantum vibrations of the atoms that the zero-point terms cover, with those under 50 cm⁻¹ raised to that. The spread is that of the methods with dispersion. It isn't the whole error, since tunnelling, other paths, anharmonic motion and the other atoms' entropy are left out. None is given where a barrier is too low for the theory, or from a molecule that the method binds by under 3kT. They haven't been checked against measurements, and aren't rates of growth or etching.", "tables": [{"of": "From the gas over the saddle. It's for a free site and an ideal gas at 1 Torr, and holds while adsorbed molecules mostly desorb again. None is given where they would mostly fill the site.", "rates": [{"celsius": 25, "log10_per_second": {"r²SCAN+rVV10": null, "CCSD(T) on a cluster": 4.3, "HSE06-D3(BJ)": null, "rev-vdW-DF2": null, "RPBE": -2.5, "ωB97M-V on a cluster": 4.4}}, {"celsius": 250, "log10_per_second": {"r²SCAN+rVV10": null, "CCSD(T) on a cluster": 3.5, "HSE06-D3(BJ)": 4.1, "rev-vdW-DF2": 4.3, "RPBE": -0.4, "ωB97M-V on a cluster": 3.6}}, {"celsius": 600, "log10_per_second": {"r²SCAN+rVV10": 4.1, "CCSD(T) on a cluster": 3.2, "HSE06-D3(BJ)": 3.5, "rev-vdW-DF2": 3.6, "RPBE": 0.9, "ωB97M-V on a cluster": 3.2}, "spread_in_decades": 0.9}]}, {"of": "From the adsorbed complex over the saddle. The molecule can desorb instead, so this doesn't rank gases by how readily they react.", "rates": [{"celsius": 25, "log10_per_second": {"r²SCAN+rVV10": 9.1, "CCSD(T) on a cluster": 6.6, "HSE06-D3(BJ)": 8.3, "rev-vdW-DF2": 8.9, "RPBE": null, "ωB97M-V on a cluster": 6.6}, "spread_in_decades": 2.5}, {"celsius": 250, "log10_per_second": {"r²SCAN+rVV10": 10.3, "CCSD(T) on a cluster": 8.9, "HSE06-D3(BJ)": 9.9, "rev-vdW-DF2": 10.2, "RPBE": null, "ωB97M-V on a cluster": 9.0}, "spread_in_decades": 1.4}, {"celsius": 600, "log10_per_second": {"r²SCAN+rVV10": 11.0, "CCSD(T) on a cluster": 10.2, "HSE06-D3(BJ)": 10.7, "rev-vdW-DF2": 10.9, "RPBE": null, "ωB97M-V on a cluster": 10.2}, "spread_in_decades": 0.8}]}, {"of": "Backwards from the path's end over the saddle.", "rates": [{"celsius": 25, "log10_per_second": {"r²SCAN+rVV10": 6.9, "CCSD(T) on a cluster": 5.8, "HSE06-D3(BJ)": 6.4, "rev-vdW-DF2": 8.3, "RPBE": 7.9, "ωB97M-V on a cluster": 5.5}, "spread_in_decades": 2.8}, {"celsius": 250, "log10_per_second": {"r²SCAN+rVV10": 9.5, "CCSD(T) on a cluster": 8.8, "HSE06-D3(BJ)": 9.2, "rev-vdW-DF2": 10.3, "RPBE": 10.0, "ωB97M-V on a cluster": 8.7}, "spread_in_decades": 1.6}, {"celsius": 600, "log10_per_second": {"r²SCAN+rVV10": 10.9, "CCSD(T) on a cluster": 10.5, "HSE06-D3(BJ)": 10.7, "rev-vdW-DF2": 11.4, "RPBE": 11.2, "ωB97M-V on a cluster": 10.4}, "spread_in_decades": 1.0}]}]}, "notes": ["In the potential, 1 of the 32 paths that were found reached the product with no saddle."], "states": {"about": "All of these are r²SCAN+rVV10's, unless a key names another method. An atom's number is its place in the cell, and a bonded neighbour is any atom within about 1.3 times the sum of the covalent radii, which at a saddle can be a mere contact. Energies count from the surface before the step, with any arriving gas far away. An imaginary wavenumber is from DFT's curvature along a direction that the optimiser's model gave, so its size is roughly a lower limit. Stiff vibrations are the harmonic ones above 1300 cm⁻¹, of the atoms around the reacting bonds alone. A slab's gap and edges are those of the whole thin slab at its k-points, surface states and underside included, so they aren't the material's own. Where a molecule has no bound empty level, its LUMO is a state of its box. The dipole is the whole cell's, and is positive where its positive end is on top. Bader's charges are from VASP's smooth valence density, in basins that critic2 found, and in tests lay up to 0.23 e from those of our DFT code (about 6% of Si's, and 10% of H's). ", "in_order": [{"state": "the surface before the step", "is": "a minimum", "lengths_Å": {"Zr81–O85": 1.94}, "bonded_neighbours_Å": {"Zr81": "F111 1.92, O85 1.94, O78 1.95, O57 1.95", "O85": "Si61 1.61, Zr81 1.94"}, "bader_charges_e": {"Zr81": 2.67, "O85": -1.45}, "gap_eV": {"r²SCAN+rVV10": 6.46, "HSE06-D3(BJ)": 7.64}, "band_edges_from_the_vacuum_eV": {"r²SCAN+rVV10": {"highest_filled": -8.23, "lowest_empty": -1.77}, "HSE06-D3(BJ)": {"highest_filled": -9.11, "lowest_empty": -1.46}}, "dipole_e_Å": -0.03, "angles_deg": {"Zr81–O85–Si61": 144}}, {"state": "the arriving gas", "is": "a molecule of HCl", "lengths_Å": {"Cl112–H113": 1.28}, "stiff_vibrations_per_cm": [2979], "bonded_neighbours_Å": {"Cl112": "H113 1.28", "H113": "Cl112 1.28"}, "bader_charges_e": {"Cl112": -0.3, "H113": 0.3}, "homo_lumo_gap_eV": {"r²SCAN+rVV10": 7.79, "HSE06-D3(BJ)": 8.3}}, {"state": "the adsorbed complex", "is": "a minimum off the path, the lowest that was found with the gas whole, which may lie at another site", "energy_eV": -0.5, "lengths_Å": {"Cl112–H113": 1.3, "Cl112–Zr81": 3.03, "H113–O86": 2.01}, "stiff_vibrations_per_cm": [2693], "bonded_neighbours_Å": {"Zr81": "F111 1.92, O85 1.94, O57 1.96, O78 1.96, Cl112 3.03", "O86": "Si82 1.63, Si62 1.64", "Cl112": "H113 1.30, Zr81 3.03", "H113": "Cl112 1.30"}, "bader_charges_e": {"Zr81": 2.68, "O86": -1.61, "Cl112": -0.34, "H113": 0.36, "sum over the atoms from the gas": 0.01}, "gap_eV": {"r²SCAN+rVV10": 6.38, "HSE06-D3(BJ)": 7.63}, "dipole_e_Å": -0.05}, {"state": "the path's start", "is": "a minimum", "energy_eV": -0.36, "lengths_Å": {"Zr81–Cl112": 2.94, "O85–H113": 2.69, "Cl112–H113": 1.29, "Zr81–O85": 1.97}}, {"state": "the saddle", "is": "a saddle", "energy_eV": -0.28, "lengths_Å": {"Zr81–Cl112": 2.8, "O85–H113": 1.49, "Cl112–H113": 1.39, "Zr81–O85": 2.05}, "angles_deg": {"H113–Cl112–Zr81": 61, "O85–Zr81–Cl112": 67, "Cl112–H113–O85": 146, "Zr81–O85–H113": 86}, "stiff_vibrations_per_cm": [1757], "bonded_neighbours_Å": {"Zr81": "O57 1.93, O78 1.93, O85 2.05, F111 1.95, Cl112 2.80", "O85": "Si61 1.62, Zr81 2.05", "Cl112": "H113 1.39, Zr81 2.80", "H113": "Cl112 1.39"}, "bader_charges_e": {"Zr81": 2.67, "O85": -1.46, "Cl112": -0.49, "H113": 0.46, "sum over the atoms from the gas": -0.03}, "gap_eV": {"r²SCAN+rVV10": 5.87, "HSE06-D3(BJ)": 7.11}, "dipole_e_Å": -0.11}, {"state": "the path's end", "is": "a minimum", "energy_eV": -0.75, "lengths_Å": {"Zr81–Cl112": 2.47, "O85–H113": 0.98, "Cl112–H113": 2.14, "Zr81–O85": 2.28}, "stiff_vibrations_per_cm": [3393], "bonded_neighbours_Å": {"Zr81": "F111 1.93, O57 1.94, O78 1.95, O85 2.28, Cl112 2.47", "O85": "H113 0.98, Si61 1.66, Zr81 2.28", "Cl112": "Zr81 2.47", "H113": "O85 0.98"}, "bader_charges_e": {"Zr81": 2.65, "O85": -1.5, "Cl112": -0.68, "H113": 0.7, "sum over the atoms from the gas": 0.01}, "gap_eV": {"r²SCAN+rVV10": 5.78, "HSE06-D3(BJ)": 6.84}, "dipole_e_Å": -0.33}]}, "structures": {"about": "Positions in Å of the reacting groups and the atoms that hold them, with the vacuum along +z. The minima and saddles are r²SCAN+rVV10's. The slab is periodic in its plane, so two bonded atoms may be printed a cell apart.", "the path's start": "O57 5.13 10.90 11.74; Si61 7.42 14.17 11.88; O78 3.43 13.20 12.45; Zr81 4.94 12.21 13.16; O85 6.38 13.54 12.93; F111 3.97 11.55 14.74; Cl112 6.96 11.51 15.17; H113 7.93 11.98 14.47", "the saddle": "O57 5.12 10.86 11.71; Si61 7.46 14.14 11.84; O78 3.50 13.17 12.46; Zr81 4.94 12.11 13.18; O85 6.47 13.46 12.93; F111 3.87 11.32 14.61; Cl112 6.89 11.94 15.19; H113 7.06 12.86 14.16", "the path's end": "O57 5.19 10.89 11.75; Si61 7.51 14.15 11.79; O78 3.50 13.15 12.52; Zr81 4.81 11.96 13.32; O85 6.47 13.45 12.88; F111 3.59 10.85 14.34; Cl112 6.08 12.27 15.42; H113 6.83 13.44 13.80"}, "run_times": ["search for the lowest product with the learned potential PET-MAD and D3(BJ), 2 runs (113 atoms): 351 to 680 s each on 16 vCPUs (AMD EPYC).", "search for the step's paths with the learned potential PET-MAD and D3(BJ) (113 atoms): 2,392 s on 16 vCPUs (AMD EPYC).", "starts for a second search with the learned potential PET-MAD and D3(BJ) (113 atoms): 368 s on 8 vCPUs (AMD EPYC).", "searches for saddles and their ends with a learned potential, and not DFT (113 atoms): 65 s on one shared H100.", "single points on a second search's paths with the learned potential PET-MAD and D3(BJ) (113 atoms): 119 s on 4 vCPUs (AMD EPYC).", "first guesses at the step's saddles with the learned potential PET-MAD and D3(BJ) (113 atoms): 442 s on 16 vCPUs (AMD EPYC).", "relaxations with a learned potential, and not DFT (113 atoms): 29 s on one shared H100.", "checks of the proposed structures with the learned potential PET-MAD and D3(BJ) (113 atoms): 34 s on 8 vCPUs (AMD EPYC).", "search for adsorbed complexes with the learned potential PET-MAD and D3(BJ) (113 atoms): 716 s on 16 vCPUs (AMD EPYC).", "single points of a molecule or a capped cluster in HSE06-D3(BJ), ωB97M-V, r²SCAN+rVV10, in a triple-zeta basis, in PySCF, 5 runs (2 to 13 atoms): 6 to 135 s each on 8 vCPUs (AMD EPYC).", "CCSD(T) of a molecule or a capped cluster in a triple-zeta basis, with MP2 in a quadruple-zeta one, in PySCF, 4 runs (11 to 13 atoms): 292 to 484 s each on 16 vCPUs (AMD EPYC).", "CCSD(T) of a molecule or a capped cluster in a triple-zeta basis, with MP2 in a quadruple-zeta one, in PySCF (2 atoms): 8 s on 8 vCPUs (AMD EPYC)."]}